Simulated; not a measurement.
{"material": "amorphous SiO₂/largely crystalline HfO₂ with an oxide layer of V", "family": "dipole layers between amorphous silica and largely crystalline hafnia", "design": {"dopant": "V", "codopant": null, "share": 50}, "added_cations_1e14_per_cm2": {"V": 7.26}, "method": "Learned potentials made this structure. NEP89 quenched the two films, and PET-MAD relaxed them, and then, with every mass set to 25 u, melted the middle of the stack at 5000 K, held it at 3200 K for 4.5 ps, cooled it to 1400 K in 9 ps and then to 100 K, and relaxed it. r²SCAN at 500 eV (PAW, Γ point, dipole correction) then relaxed it for up to 12 steps, towards 0.12 eV/Å. Atoms tagged 0 stayed where the potentials put them, and those tagged 2 moved as one body. The undoped stacks' and crystalline oxides' values were calculated beforehand in the DFT code, with the same PAW files. A threshold shift is the vacuum step of a blank, which is the same stack with a layer of HfO₂, less this stack's.", "check_against_measurements": "This method missed its check: for six elements, differences between mean shifts were 0.32 V off, where 0.25 was allowed and predicting no change gives 0.44. That supports a large change's direction, and not its size. The other quantities are unchecked. No measured shift was compared for V.", "limits": "There is no silicon channel, gate metal or fixed charge, and the layer was put at the interface by hand. The potentials have no explicit long-range electrostatics. PET-MAD's energies favour large dipoles more than r²SCAN's do, so it probably exaggerates differences between layers. The slab's free faces can set its gap. The melt's height is fixed by an assumed volume for each oxide, which the added thickness mostly repeats.", "note": "This is one small glass. Its step scatters from glass to glass by 0.6 to 1.2 V, depending on the layer, so only the mean of many is a prediction. A state's shares are as the DFT code divides it among the atoms, and another division would give other shares.", "zero_of_the_shifts": "The blank only adds HfO₂ to HfO₂, which should shift nothing, yet its vacuum step lies 0.26 ± 0.05 V from that of the stack with no layer, for an unknown cause. So the zero of these shifts is unsure by about that much, and those from the blank were mostly more negative than the measured ones.", "threshold_shift_of_all_cells_V": {"mean": -0.254, "standard_error": 0.067, "cells": 125, "mean_from_the_stack_with_no_layer": 0.003}, "r2SCAN": {"vacuum_step_hafnia_less_silica_eV": -1.263, "slab_gap_eV": 2.356, "highest_filled_state_shares": {"O": 0.96, "Si": 0.0, "Hf": 0.04, "V": 0.0}, "lowest_empty_state_shares": {"O": 0.27, "Si": 0.0, "Hf": 0.03, "V": 0.7}, "threshold_shift_V": -0.107, "largest_force_left_eV_per_angstrom": 0.78, "dopants": {"V": {"effective_coordination_number": 3.89, "oxygen_bond_angstrom": 1.714, "share_of_its_oxygens_on_Si": 0.19, "share_of_its_oxygens_on_Hf": 0.68}}, "Si_O_Si_bridges": 43, "oxygens_on_one_Si": 10, "O_O_bonds": 0}, "structure_from_the_learned_potentials": {"cell_angstrom": [10.5, 10.5, 30.0], "elements": "O O Si O O O O Si Si O O Si O O O Si O O Si Si Si O O Si O O O Si O O Si Si O O O O O Si Si O O O Si Si O O Si O O Si O O O O O O O O O Si O Si Si O O O O Si Si O O Si Hf O O O Hf Hf O O O Hf O Hf O Hf Hf O O Hf Hf O O O O Hf O O O O Hf Hf O Hf Hf O O O O O O O O O Hf Hf Hf Hf O O O O O Hf O O Hf O O O O Hf O O O Hf Hf O O O Hf O O O O O V O O O V V V O O V O O O O O O O V O V V O O O O O", "tags": "1000101110101100011011011111001100111011010100010001010111100101000010001122121211112122222221222112121221121122111212221221111111121222112212211111111111111111111111111111", "positions_angstrom": [[8.754, 0.414, 11.362], [0.514, 7.755, 8.059], [7.578, 5.099, 6.097], [5.448, 2.96, 7.451], [0.384, 9.818, 10.654], [6.96, 9.418, 5.88], [8.207, 5.96, 11.751], [10.1, 2.968, 11.808], [3.416, 0.106, 9.454], [1.35, 4.02, 5.513], [3.91, 1.146, 13.944], [0.034, 3.964, 6.497], [0.192, 1.967, 10.677], [2.477, 8.246, 11.054], [3.249, 5.728, 5.743], [6.077, 6.374, 8.351], [7.47, 6.648, 5.523], [9.688, 6.271, 9.596], [9.931, 0.591, 10.275], [3.808, 7.034, 6.507], [4.121, 4.425, 11.393], [3.037, 5.229, 17.38], [5.039, 7.69, 5.678], [2.587, 1.863, 18.178], [0.503, 2.756, 13.169], [6.471, 1.27, 10.787], [4.797, 9.834, 9.617], [6.584, 5.959, 11.457], [6.71, 7.757, 7.784], [0.316, 5.029, 7.689], [6.281, 10.462, 9.779], [1.789, 9.655, 11.447], [4.504, 6.445, 7.881], [2.979, 3.756, 7.584], [8.192, 4.984, 16.762], [2.749, 0.352, 10.907], [10.377, 4.449, 11.304], [4.164, 3.02, 8.408], [9.733, 5.915, 11.164], [7.278, 8.937, 13.365], [4.05, 3.232, 5.26], [1.883, 6.091, 9.564], [5.555, 2.891, 5.845], [7.632, 1.449, 11.978], [9.461, 0.794, 8.691], [3.743, 1.508, 8.817], [9.966, 0.881, 7.162], [6.971, 9.212, 10.606], [0.534, 10.145, 6.849], [2.902, 4.169, 5.993], [2.411, 9.718, 8.588], [6.299, 6.122, 9.886], [6.595, 4.036, 5.333], [5.667, 4.685, 11.909], [0.008, 2.388, 6.885], [5.016, 9.761, 12.275], [5.888, 7.259, 12.101], [3.296, 5.834, 11.566], [0.514, 6.792, 11.744], [0.559, 6.25, 8.7], [9.084, 4.483, 5.931], [6.349, 8.802, 12.063], [1.488, 8.949, 7.503], [4.246, 3.81, 9.873], [8.576, 0.774, 6.351], [6.12, 1.372, 5.67], [6.996, 5.216, 7.632], [7.029, 0.372, 6.606], [2.032, 6.701, 11.069], [2.605, 8.134, 6.617], [6.599, 0.377, 8.23], [6.583, 7.89, 6.16], [6.786, 8.39, 15.202], [2.94, 9.063, 20.97], [6.498, 5.419, 24.732], [1.579, 0.171, 22.926], [3.927, 3.579, 20.621], [2.69, 8.918, 23.208], [6.684, 10.409, 15.687], [9.356, 3.67, 22.727], [4.508, 9.1, 14.703], [1.494, 5.635, 15.911], [9.026, 1.101, 15.812], [9.98, 0.748, 17.596], [4.056, 1.921, 24.696], [1.801, 8.926, 18.885], [0.104, 0.168, 24.313], [4.109, 0.172, 22.732], [9.304, 1.921, 24.687], [2.693, 1.921, 23.216], [7.94, 5.418, 23.204], [9.303, 5.424, 24.683], [6.499, 8.914, 24.732], [3.032, 1.896, 21.22], [1.247, 1.919, 24.74], [5.354, 0.166, 24.317], [4.106, 3.668, 22.732], [9.309, 2.513, 18.42], [8.242, 0.244, 18.77], [6.825, 3.667, 22.925], [1.737, 5.705, 19.142], [5.353, 7.166, 24.31], [3.834, 2.342, 17.181], [5.354, 3.667, 24.318], [7.942, 1.918, 23.21], [3.223, 7.283, 19.163], [5.316, 5.311, 21.147], [1.576, 3.669, 22.926], [7.939, 5.735, 21.04], [6.968, 6.343, 14.722], [9.354, 7.168, 22.721], [6.826, 0.168, 22.922], [4.986, 4.302, 18.885], [0.618, 4.645, 17.482], [9.364, 4.484, 18.35], [0.101, 3.669, 24.315], [7.218, 2.014, 19.048], [2.69, 5.421, 23.21], [1.246, 5.422, 24.734], [9.358, 0.173, 22.725], [2.939, 6.941, 15.387], [4.104, 7.166, 22.726], [6.499, 1.915, 24.736], [4.218, 0.26, 20.627], [5.384, 1.892, 20.01], [8.066, 1.722, 20.96], [9.182, 0.088, 20.595], [6.861, 2.12, 16.962], [3.013, 0.463, 18.955], [0.123, 9.259, 17.375], [8.407, 8.381, 16.33], [0.101, 7.168, 24.307], [8.48, 8.79, 21.0], [1.573, 7.169, 22.915], [4.056, 8.917, 24.682], [7.94, 8.918, 23.202], [4.497, 7.53, 20.624], [2.971, 9.12, 17.132], [6.824, 7.168, 22.915], [1.248, 8.916, 24.732], [9.504, 7.048, 20.561], [9.305, 8.92, 24.678], [4.054, 5.422, 24.688], [2.754, 5.253, 20.93], [5.47, 9.216, 20.486], [7.44, 4.062, 19.193], [4.258, 4.039, 17.362], [1.335, 5.3, 13.77], [2.514, 3.245, 19.104], [7.392, 3.49, 14.689], [6.55, 5.406, 20.006], [7.388, 1.409, 15.42], [7.031, 4.843, 15.544], [0.818, 7.613, 20.122], [6.16, 6.845, 19.308], [9.82, 7.689, 17.034], [10.253, 6.704, 15.704], [5.338, 4.546, 16.165], [1.217, 7.11, 17.673], [5.376, 7.716, 16.64], [2.034, 9.815, 13.061], [0.35, 10.463, 19.554], [8.484, 2.851, 11.932], [1.909, 3.746, 13.645], [2.263, 3.63, 15.271], [3.779, 10.169, 13.432], [3.856, 8.183, 16.08], [10.4, 5.192, 19.97], [7.187, 1.241, 13.508], [1.263, 1.538, 17.347], [9.124, 6.892, 18.468], [3.269, 3.524, 12.481]]}, "structure_after_r2SCAN": {"cell_angstrom": [10.5, 10.5, 30.0], "elements": "O O Si O O O O Si Si O O Si O O O Si O O Si Si Si O O Si O O O Si O O Si Si O O O O O Si Si O O O Si Si O O Si O O Si O O O O O O O O O Si O Si Si O O O O Si Si O O Si Hf O O O Hf Hf O O O Hf O Hf O Hf Hf O O Hf Hf O O O O Hf O O O O Hf Hf O Hf Hf O O O O O O O O O Hf Hf Hf Hf O O O O O Hf O O Hf O O O O Hf O O O Hf Hf O O O Hf O O O O O V O O O V V V O O V O O O O O O O V O V V O O O O O", "tags": "1000101110101100011011011111001100111011010100010001010111100101000010001122121211112122222221222112121221121122111212221221111111121222112212211111111111111111111111111111", "positions_angstrom": [[8.793, 0.283, 11.323], [0.514, 7.755, 8.059], [7.578, 5.099, 6.097], [5.448, 2.96, 7.451], [0.418, 9.735, 10.542], [6.96, 9.418, 5.88], [8.236, 5.874, 11.72], [10.12, 2.856, 11.777], [3.44, 0.089, 9.44], [1.35, 4.02, 5.513], [3.836, 1.151, 13.759], [0.034, 3.964, 6.497], [0.227, 1.873, 10.641], [2.494, 8.165, 11.07], [3.249, 5.728, 5.743], [6.077, 6.374, 8.351], [7.47, 6.648, 5.523], [9.716, 6.254, 9.624], [9.954, 0.513, 10.234], [3.808, 7.034, 6.507], [4.19, 4.367, 11.34], [3.458, 4.679, 17.177], [5.039, 7.69, 5.678], [2.914, 1.338, 17.988], [0.541, 2.562, 13.1], [6.492, 1.163, 10.802], [4.804, 9.791, 9.584], [6.62, 5.894, 11.447], [6.71, 7.757, 7.784], [0.316, 5.029, 7.689], [6.294, 10.384, 9.76], [1.774, 9.573, 11.404], [4.504, 6.445, 7.881], [2.979, 3.756, 7.584], [8.429, 4.613, 16.83], [2.818, 0.245, 10.934], [10.374, 4.342, 11.28], [4.164, 3.02, 8.408], [9.77, 5.827, 11.172], [7.585, 8.73, 13.181], [4.05, 3.232, 5.26], [1.884, 6.061, 9.562], [5.555, 2.891, 5.845], [7.679, 1.307, 11.954], [9.461, 0.794, 8.691], [3.743, 1.508, 8.817], [9.966, 0.881, 7.162], [6.959, 9.106, 10.557], [0.534, 10.145, 6.849], [2.902, 4.169, 5.993], [2.411, 9.718, 8.588], [6.287, 6.136, 9.894], [6.595, 4.036, 5.333], [5.725, 4.603, 11.884], [0.008, 2.388, 6.885], [5.123, 9.649, 12.379], [5.937, 7.162, 12.173], [3.343, 5.753, 11.552], [0.561, 6.662, 11.79], [0.559, 6.25, 8.7], [9.084, 4.483, 5.931], [6.423, 8.705, 12.056], [1.488, 8.949, 7.503], [4.331, 3.837, 9.811], [8.576, 0.774, 6.351], [6.12, 1.372, 5.67], [6.996, 5.216, 7.632], [7.029, 0.372, 6.606], [2.064, 6.616, 11.082], [2.605, 8.134, 6.617], [6.599, 0.377, 8.23], [6.583, 7.89, 6.16], [7.456, 7.913, 14.97], [3.29, 8.476, 20.761], [6.837, 4.795, 24.553], [1.918, -0.453, 22.747], [4.295, 2.965, 20.447], [3.029, 8.294, 23.029], [6.971, 9.884, 15.546], [9.695, 3.045, 22.548], [4.042, 9.22, 14.735], [1.868, 5.2, 15.804], [9.329, 0.535, 15.638], [10.334, 0.113, 17.377], [4.395, 1.297, 24.517], [2.182, 8.302, 18.832], [0.443, -0.456, 24.134], [4.448, -0.452, 22.553], [9.644, 1.297, 24.508], [3.032, 1.297, 23.038], [8.279, 4.794, 23.025], [9.642, 4.8, 24.504], [6.839, 8.29, 24.553], [3.394, 1.293, 21.04], [1.586, 1.295, 24.561], [5.694, -0.459, 24.138], [4.446, 3.044, 22.554], [9.676, 1.878, 18.227], [8.629, -0.358, 18.588], [7.164, 3.042, 22.746], [2.094, 5.055, 19.018], [5.692, 6.542, 24.131], [4.141, 1.862, 16.964], [5.693, 3.043, 24.139], [8.281, 1.294, 23.031], [3.592, 6.564, 19.088], [5.67, 4.728, 20.953], [1.915, 3.045, 22.748], [8.267, 5.155, 20.848], [7.635, 5.914, 14.561], [9.693, 6.544, 22.542], [7.165, -0.457, 22.744], [5.386, 3.706, 18.678], [0.991, 4.084, 17.317], [9.749, 3.823, 18.166], [0.44, 3.045, 24.136], [7.586, 1.399, 18.918], [3.029, 4.796, 23.031], [1.585, 4.797, 24.555], [9.697, -0.452, 22.546], [3.208, 6.613, 15.219], [4.443, 6.542, 22.547], [6.838, 1.291, 24.557], [4.567, -0.332, 20.438], [5.744, 1.299, 19.84], [8.415, 1.101, 20.787], [9.544, -0.535, 20.42], [7.171, 1.626, 16.811], [3.38, -0.036, 18.771], [0.702, 8.727, 17.226], [8.986, 8.125, 16.186], [0.44, 6.544, 24.128], [8.828, 8.181, 20.834], [1.912, 6.545, 22.736], [4.395, 8.293, 24.503], [8.279, 8.294, 23.023], [4.899, 6.904, 20.463], [3.538, 8.444, 17.262], [7.163, 6.544, 22.736], [1.587, 8.292, 24.553], [9.855, 6.447, 20.409], [9.644, 8.295, 24.499], [4.394, 4.797, 24.509], [3.081, 4.585, 20.802], [5.825, 8.617, 20.318], [7.833, 3.421, 19.079], [4.695, 3.518, 17.119], [1.581, 4.979, 13.669], [2.845, 2.698, 18.948], [8.153, 3.164, 14.648], [6.902, 4.793, 19.791], [7.68, 0.875, 15.324], [7.51, 4.427, 15.426], [1.198, 6.942, 20.012], [6.52, 6.233, 19.081], [10.272, 7.203, 16.925], [10.566, 6.149, 15.615], [5.763, 4.011, 15.887], [1.597, 6.531, 17.554], [5.768, 7.428, 15.948], [1.924, 9.786, 13.001], [0.726, 9.838, 19.443], [8.508, 2.712, 11.902], [2.058, 3.406, 13.505], [2.492, 3.237, 15.105], [3.701, 10.148, 13.307], [4.136, 7.897, 15.818], [10.702, 4.584, 19.774], [7.27, 1.024, 13.486], [1.582, 0.999, 17.174], [9.52, 6.512, 18.331], [3.359, 3.332, 12.284]]}, "run_times": ["melt and quench of 2 cells with the learned potential PET-MAD, 64 runs (172 atoms): 2,081 to 5,936 s each on 4 vCPUs (AMD EPYC, Intel Xeon).", "r²SCAN relaxation, 128 runs (172 atoms): 104 to 733 s each on 16 vCPUs (AMD EPYC, Intel Xeon).", "HSE06 single point, 4 runs (172 atoms): 557 to 805 s each on 16 vCPUs (AMD EPYC)."]}